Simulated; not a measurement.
{"material": "La(111) on MoO₂(010) (tugarinovite structure)", "family": "metal films on ceramics with which they would react", "design": {"metal": "La(111)", "substrate": "MoO2(010)"}, "interface": "La(111) on MoO₂(010) (tugarinovite structure)", "metal_structure": "fcc", "model": "A clean film on a clean face, at 0 K. It is strained to a common cell with at least six of its atoms to a layer, and never to a smaller one or a multiple of that, even where the two lattices match, so it usually meets the face at many different sites. The work of adhesion is the work to part them, or twice the metal's surface energy if that is less. The contact angle follows from it by the Young–Dupré equation.", "method": "r²SCAN+rVV10 with PAW at 450 eV, in the DFT code. The learned potential PET-MAD searched for the face's reconstruction and the film's placing, and DFT relaxed the lowest that it found, with the ceramic's lower half held and the film's outer layers rigid. There is no dipole correction. Each material's crystal and surface energy, and an insulator's band edges, were calculated once beforehand, and aren't among this design's timed runs.", "check_against_measurements": {"summary": "This method failed its check. On 45 pairs that would react, changes in the work of adhesion were 1.3 J/m² from those of liquid drops, mostly read at second hand, where 0.45 was allowed and predicting none gives 0.94. Under half of the large changes had the right sign. The drops' works were divided by 0.78, for temperature. A real drop lies on the products of its reaction, while this film lies on the unreacted crystal. The angle was not scored, and the height and any barrier are unchecked.", "properties": {}}, "known_limit": "There is no Hubbard U, and no spin unless the metal is a magnet, so the oxide's metal ions at the cut face may be poorly described.", "work_of_adhesion_J_per_m2": 1.7, "work_to_part_J_per_m2": 3.02, "work_to_part_before_sides_relax_J_per_m2": 5.6, "work_to_part_by_PET_MAD_J_per_m2": 2.5, "given_back_as_sides_relax_J_per_m2": {"film": 0.5, "ceramic": 2.08}, "contact_angle_degrees": 0, "metal_surface_energy_J_per_m2": 0.85, "ceramic_surface_energy_mean_of_both_faces_J_per_m2": 2.05, "first_layer_above_highest_ceramic_atom_angstrom": 0.62, "first_layer_to_nearest_ceramic_atom": {"La–O": {"least_angstrom": 2.23, "mean_angstrom": 2.36, "film_atoms": 9, "film_atoms_near_the_least": 9, "near_means_within_angstrom": 0.35}, "La–Mo": {"least_angstrom": 2.96, "mean_angstrom": 3.12, "film_atoms": 9, "film_atoms_near_the_least": 8, "near_means_within_angstrom": 0.35}}, "in_the_top_angstrom_of_a_cell_of_the_bare_face": "2 O", "area_angstrom2": 107.4, "film_principal_strains": [0.0147, -0.007], "angle_as_laid_between_film_shortest_in_plane_bond_and_face_shortest_repeat_degrees": 0.0, "k_mesh": [3, 3, 1], "crystals": ["MoO₂ is indexed in P21/c, with a = 5.522 Å, b = 4.864 Å, c = 5.625 Å, β = 120.2°, as DFT relaxed it. It started from the Materials Project's entry mp-559140, which PET-MAD relaxed first."], "structure_relaxed_by_PET_MAD": {"cell_angstrom": [[-5.549, 9.549, 0.0], [-5.701, -9.549, 0.0], [0.0, 0.0, 31.279]], "elements": ["O", "O", "O", "O", "O", "O", "O", "O", "Mo", "Mo", "Mo", "Mo", "Mo", "Mo", "Mo", "Mo", "O", "O", "O", "O", "O", "O", "O", "O", "O", "O", "O", "O", "O", "O", "O", "O", "Mo", "Mo", "Mo", "Mo", "Mo", "Mo", "Mo", "Mo", "O", "O", "O", "O", "O", "O", "O", "O", "O", "O", "O", "O", "O", "O", "O", "O", "Mo", "Mo", "Mo", "Mo", "Mo", "Mo", "Mo", "Mo", "O", "O", "O", "O", "O", "O", "O", "O", "O", "O", "O", "O", "O", "O", "O", "O", "Mo", "Mo", "Mo", "Mo", "Mo", "Mo", "Mo", "Mo", "O", "O", "O", "O", "O", "O", "O", "O", "La", "La", "La", "La", "La", "La", "La", "La", "La", "La", "La", "La", "La", "La", "La", "La", "La", "La", "La", "La", "La", "La", "La", "La", "La", "La", "La", "La", "La", "La", "La", "La", "La", "La", "La", "La"], "positions_angstrom": [[-6.836, 7.203, 5.5], [-9.687, 2.429, 5.5], [-4.061, 2.429, 5.5], [-6.912, -2.346, 5.5], [-0.707, 0.467, 5.949], [-3.558, -4.307, 5.949], [-3.482, 5.242, 5.949], [-6.332, 0.467, 5.949], [-4.832, 1.292, 6.766], [-7.683, -3.482, 6.766], [-7.607, 6.066, 6.766], [-10.457, 1.292, 6.766], [-0.855, -1.171, 6.934], [-3.706, -5.946, 6.934], [-3.63, 3.603, 6.934], [-6.48, -1.171, 6.934], [-4.733, -0.58, 7.657], [-7.584, -5.354, 7.657], [-7.508, 4.194, 7.657], [-10.358, -0.58, 7.657], [-3.173, 1.88, 7.828], [-6.023, -2.894, 7.828], [-5.947, 6.655, 7.828], [-8.798, 1.88, 7.828], [-3.189, -2.933, 8.226], [-6.039, -7.707, 8.226], [-5.963, 1.842, 8.226], [-8.814, -2.933, 8.226], [-2.015, -0.525, 8.269], [-4.865, -5.299, 8.269], [-4.789, 4.25, 8.269], [-7.64, -0.525, 8.269], [-3.651, -1.298, 9.26], [-6.502, -6.073, 9.26], [-6.426, 3.476, 9.26], [-9.276, -1.298, 9.26], [-1.968, 1.31, 9.29], [-4.818, -3.465, 9.29], [-4.742, 6.084, 9.29], [-7.593, 1.31, 9.29], [-3.64, 0.527, 10.223], [-6.491, -4.247, 10.223], [-6.415, 5.301, 10.223], [-9.266, 0.527, 10.223], [-2.396, 2.928, 10.324], [-5.246, -1.846, 10.324], [-5.17, 7.703, 10.324], [-8.021, 2.928, 10.324], [-2.453, -1.846, 10.651], [-5.338, -6.595, 10.71], [-5.189, 2.963, 10.668], [-8.066, -1.925, 10.674], [-0.855, 0.546, 10.776], [-3.728, -4.232, 10.805], [-3.59, 5.316, 10.838], [-6.44, 0.503, 10.695], [-4.779, 1.296, 11.629], [-7.549, -3.57, 11.707], [-7.579, 6.09, 11.69], [-10.434, 1.311, 11.673], [-0.885, -1.308, 11.736], [-3.758, -6.052, 11.789], [-3.555, 3.462, 11.759], [-6.452, -1.346, 11.686], [-4.891, -0.473, 12.689], [-7.5, -5.373, 12.723], [-7.616, 4.311, 12.682], [-10.455, -0.528, 12.607], [-3.175, 1.77, 12.719], [-5.977, -2.914, 12.839], [-6.046, 6.614, 12.881], [-8.839, 1.824, 12.743], [-3.207, -2.763, 13.215], [-5.995, -7.869, 13.44], [-6.063, 1.85, 13.083], [-8.428, -3.061, 13.557], [-2.001, -0.57, 13.206], [-4.719, -5.403, 13.512], [-4.583, 4.152, 13.374], [-7.616, -0.517, 12.994], [-3.759, -1.02, 14.136], [-6.566, -6.169, 14.37], [-6.554, 3.445, 13.991], [-9.229, -1.18, 13.858], [-2.115, 1.18, 14.24], [-4.736, -3.291, 14.287], [-4.592, 6.061, 14.109], [-7.662, 1.111, 14.14], [-3.988, 0.865, 15.219], [-6.044, -4.419, 15.658], [-5.983, 4.908, 15.334], [-8.119, -0.501, 15.513], [-7.236, -7.494, 15.963], [-3.348, -3.846, 15.81], [-10.681, -1.68, 15.271], [-6.729, 2.265, 15.657], [-6.509, -5.979, 17.649], [-2.903, 0.241, 17.241], [-10.602, 0.625, 15.885], [-4.709, -2.821, 17.424], [-6.98, 6.936, 15.979], [-7.836, -2.915, 15.989], [-9.046, 3.51, 15.737], [-4.173, 3.206, 15.787], [-6.769, 0.514, 17.226], [-8.687, -4.666, 19.863], [-4.607, 1.674, 19.85], [-6.53, -8.295, 20.068], [-6.509, -1.723, 19.7], [-2.648, -1.883, 20.135], [-10.161, -1.621, 19.409], [-4.526, -4.91, 19.972], [-6.44, 4.292, 19.251], [-8.79, 1.63, 19.69], [-4.467, 3.691, 22.759], [-6.367, 0.508, 22.759], [-2.617, 0.508, 22.759], [-8.268, -2.675, 22.759], [-4.518, -2.675, 22.759], [-0.768, -2.675, 22.759], [-6.418, -5.858, 22.759], [-2.668, -5.858, 22.759], [-4.568, -9.04, 22.759], [-6.435, -7.98, 25.779], [-2.634, -1.614, 25.779], [-10.134, -1.614, 25.779], [-4.534, -4.797, 25.779], [-6.334, 4.752, 25.779], [-8.285, -4.797, 25.779], [-8.234, 1.569, 25.779], [-4.484, 1.569, 25.779], [-6.384, -1.614, 25.779]]}, "structure_relaxed_by_DFT": {"cell_angstrom": [[-5.549, 9.549, 0.0], [-5.701, -9.549, 0.0], [0.0, 0.0, 31.279]], "elements": ["O", "O", "O", "O", "O", "O", "O", "O", "Mo", "Mo", "Mo", "Mo", "Mo", "Mo", "Mo", "Mo", "O", "O", "O", "O", "O", "O", "O", "O", "O", "O", "O", "O", "O", "O", "O", "O", "Mo", "Mo", "Mo", "Mo", "Mo", "Mo", "Mo", "Mo", "O", "O", "O", "O", "O", "O", "O", "O", "O", "O", "O", "O", "O", "O", "O", "O", "Mo", "Mo", "Mo", "Mo", "Mo", "Mo", "Mo", "Mo", "O", "O", "O", "O", "O", "O", "O", "O", "O", "O", "O", "O", "O", "O", "O", "O", "Mo", "Mo", "Mo", "Mo", "Mo", "Mo", "Mo", "Mo", "O", "O", "O", "O", "O", "O", "O", "O", "La", "La", "La", "La", "La", "La", "La", "La", "La", "La", "La", "La", "La", "La", "La", "La", "La", "La", "La", "La", "La", "La", "La", "La", "La", "La", "La", "La", "La", "La", "La", "La", "La", "La", "La", "La"], "positions_angstrom": [[-6.836, 7.203, 5.5], [-9.687, 2.429, 5.5], [-4.061, 2.429, 5.5], [-6.912, -2.346, 5.5], [-0.707, 0.467, 5.949], [-3.558, -4.307, 5.949], [-3.482, 5.242, 5.949], [-6.332, 0.467, 5.949], [-4.832, 1.292, 6.766], [-7.683, -3.482, 6.766], [-7.607, 6.066, 6.766], [-10.457, 1.292, 6.766], [-0.855, -1.171, 6.934], [-3.706, -5.946, 6.934], [-3.63, 3.603, 6.934], [-6.48, -1.171, 6.934], [-4.733, -0.58, 7.657], [-7.584, -5.354, 7.657], [-7.508, 4.194, 7.657], [-10.358, -0.58, 7.657], [-3.173, 1.88, 7.828], [-6.023, -2.894, 7.828], [-5.947, 6.655, 7.828], [-8.798, 1.88, 7.828], [-3.189, -2.933, 8.226], [-6.039, -7.707, 8.226], [-5.963, 1.842, 8.226], [-8.814, -2.933, 8.226], [-2.015, -0.525, 8.269], [-4.865, -5.299, 8.269], [-4.789, 4.25, 8.269], [-7.64, -0.525, 8.269], [-3.651, -1.298, 9.26], [-6.502, -6.073, 9.26], [-6.426, 3.476, 9.26], [-9.276, -1.298, 9.26], [-1.968, 1.31, 9.29], [-4.818, -3.465, 9.29], [-4.742, 6.084, 9.29], [-7.593, 1.31, 9.29], [-3.64, 0.527, 10.223], [-6.491, -4.247, 10.223], [-6.415, 5.301, 10.223], [-9.266, 0.527, 10.223], [-2.396, 2.928, 10.324], [-5.246, -1.846, 10.324], [-5.17, 7.703, 10.324], [-8.021, 2.928, 10.324], [-2.454, -1.822, 10.65], [-5.303, -6.586, 10.684], [-5.199, 2.946, 10.667], [-8.047, -1.898, 10.632], [-0.852, 0.535, 10.719], [-3.721, -4.226, 10.772], [-3.602, 5.294, 10.749], [-6.445, 0.517, 10.692], [-4.777, 1.296, 11.648], [-7.581, -3.54, 11.674], [-7.573, 6.121, 11.682], [-10.437, 1.318, 11.689], [-0.89, -1.269, 11.753], [-3.745, -6.052, 11.778], [-3.592, 3.494, 11.754], [-6.472, -1.322, 11.686], [-4.914, -0.444, 12.721], [-7.58, -5.294, 12.689], [-7.604, 4.364, 12.636], [-10.482, -0.516, 12.646], [-3.205, 1.798, 12.734], [-6.072, -2.9, 12.87], [-6.044, 6.65, 12.867], [-8.852, 1.814, 12.759], [-3.243, -2.765, 13.15], [-6.081, -7.734, 13.131], [-6.132, 1.819, 13.072], [-8.803, -2.924, 13.114], [-2.007, -0.513, 13.18], [-4.743, -5.408, 13.412], [-4.642, 4.196, 13.312], [-7.667, -0.556, 13.002], [-3.759, -1.085, 14.143], [-6.496, -6.144, 14.33], [-6.63, 3.427, 13.966], [-9.245, -1.178, 13.947], [-2.003, 1.29, 14.212], [-4.759, -3.269, 14.262], [-4.639, 6.062, 14.171], [-7.635, 1.049, 14.199], [-3.848, 0.783, 15.163], [-6.11, -4.398, 15.601], [-6.074, 4.92, 15.267], [-8.215, -0.483, 15.584], [-7.487, -7.172, 15.959], [-3.347, -3.815, 15.768], [-10.764, -1.655, 15.298], [-6.63, 2.205, 15.662], [-6.447, -5.928, 17.658], [-2.816, 0.409, 17.234], [-10.629, 0.711, 15.988], [-4.749, -2.732, 17.28], [-6.866, 6.85, 16.244], [-7.968, -2.922, 16.083], [-9.014, 3.511, 15.732], [-4.247, 3.223, 15.712], [-6.879, 0.593, 17.305], [-8.828, -4.666, 19.815], [-4.642, 1.612, 20.056], [-6.652, -8.277, 20.152], [-6.74, -1.813, 19.994], [-2.769, -1.784, 20.203], [-10.262, -1.535, 19.448], [-4.565, -4.758, 20.053], [-6.572, 4.389, 19.461], [-8.845, 1.669, 19.907], [-4.417, 3.597, 22.981], [-6.318, 0.414, 22.981], [-2.568, 0.414, 22.981], [-8.218, -2.769, 22.981], [-4.468, -2.769, 22.981], [-0.718, -2.769, 22.981], [-6.368, -5.952, 22.981], [-2.618, -5.952, 22.981], [-4.519, -9.135, 22.981], [-6.385, -8.074, 26.001], [-2.585, -1.708, 26.001], [-10.085, -1.708, 26.001], [-4.485, -4.891, 26.001], [-6.284, 4.658, 26.001], [-8.235, -4.891, 26.001], [-8.184, 1.475, 26.001], [-4.434, 1.475, 26.001], [-6.335, -1.708, 26.001]]}, "work_of_adhesion_is_capped": "The calculated work to part is larger than the metal's own work of cohesion, so the work of adhesion is the latter. The work to part is the interface's, and a margin of under about 0.1 J/m² doesn't settle which would break first.", "notes_on_the_results": {"warnings": ["The ceramic's top, from which the height is taken, is at its highest O, and 0.49 Å above the bare face's. Of the atoms in its outer 1 Å, 6 of 8 O have risen by 0.19 to 0.62 Å and 1 of 8 O has sunk by 0.23 Å. The rest have kept their heights within 0.1 Å.", "Relaxed from where they part, the two sides would give 3.10 J/m². The work to part is less, since a side lies lower when it's relaxed as it was first made.", "By PET-MAD's energies of known phases, these two would react, by 1.51 eV an atom. This is their contact before any new phase has grown."]}, "run_times": ["search of a film's placings with PET-MAD (132 atoms): 431 s on 16 vCPUs (AMD EPYC).", "r²SCAN+rVV10 relaxation of a slab, 6 runs (36 to 132 atoms): 53 to 2,901 s each on 16 vCPUs (AMD EPYC, Intel Xeon)."]}